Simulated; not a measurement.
{"material": "amorphous Hf₆₁Ti₁₇Nb₁₂Ta₁₀ oxide", "family": "amorphous high-κ oxides", "design": {"base": "Hf", "second": "Nb", "second_percent": 12, "third": "Ti", "third_percent": 17, "fourth": "Ta", "fourth_percent": 10, "nitrogen": 0}, "nominal_atomic_percent": {"Hf": 19.61, "Nb": 3.86, "O": 67.85, "Ta": 3.22, "Ti": 5.47}, "method": "The learned potential PET-MAD-S 1.6 cooled 6 melts of about 100 atoms (starting temperature 4000 to 4400 K) at 88 to 96 K/ps, with its pressure corrected to DFT's, to 45% of their starting temperature, and then to 300 K in a few ps. r²SCAN+rVV10 then relaxed each glass's atoms and volume at 0 K. Springs kept the hot anions from pairing. So fast a quench leaves more disorder than a real glass has, and the composition may really crystallise or unmix. VASP then calculated the cells in r²SCAN+rVV10 at one k-point, without spin. A cell counts as relaxed if no force is over 0.15 eV/Å. A learned potential proposes how the ions follow a strain or a field, and directions in which it slides are pinned. That can leave one cell's modulus a fifth too high. The moduli are Voigt's averages, an upper bound. Neighbours are counted within 1.32 times the cation's usual distance to its three nearest anions, and their means are over the cations. The mean bond length averages each kind of bond's median. The formation energy is from the elements' crystals and molecules, whose runs had their own cutoff and k-meshes, with no correction. The electrons' responses are plain r²SCAN's. The spectrum is of independent electrons on a finer mesh, with the empty bands raised by HSE06's shift. Tauc's line is fitted where α is 30,000 to 200,000 per cm, and no gap is given where it ends well below the cells' lowest transitions. The index is at 633 nm, from ε∞ in a finite field, with that spectrum's dispersion.", "check_against_measurements": {"summary": "Against measurements on dense films and bulk glasses of oxides and oxynitrides, this method's mean error, and its root-mean-square error in a change, were: density 1% low and 5% (45 cases); Young's modulus 18% low and 21% (29 cases); index 1% high and 3% (34 cases); dielectric constant κ 3% low and 37% (76 cases); Tauc gap 13% low and 23% (31 cases, and 1 with no value). Over amorphous materials of all sorts, they were 1% high and 2% for 50 bond lengths, and 1% high and 13% for 53 coordination numbers. No formation energy or thermal conductivity was compared.", "properties": {"density": {"bar": "met", "least_change_taken_as_resolved": "12%"}, "Young's modulus": {"bar": "missed, with an error in a change of 21% (23% among films), against a bar of 11% and 64% for predicting no change", "least_change_taken_as_resolved": "26%"}, "refractive index": {"bar": "missed, with an error in a change of 4.1% among films, against a bar of 3.5% and 19% for predicting no change", "least_change_taken_as_resolved": "7%"}, "dielectric constant κ": {"bar": "missed, with an error in a change of 37% (45% among films), against a bar of 15% and 90% for predicting no change", "least_change_taken_as_resolved": "57%"}, "Tauc gap": {"bar": "missed, with an error in a change of 23%, against a bar of 9% and 39% for predicting no change", "least_change_taken_as_resolved": "26%"}, "mean bond length": {"bar": "missed, with an error in a change of 2.7% among films, against a bar of 2% and 22% for predicting no change", "least_change_taken_as_resolved": "4%"}, "mean coordination number": {"bar": "missed, with an error in a change of 13% (15% among films), against a bar of 10% and 69% for predicting no change", "least_change_taken_as_resolved": "17%"}}}, "density_g_per_cm3": {"mean": 7.811, "standard_error": 0.08, "cells": 6}, "youngs_modulus_gpa": {"mean": 138.206, "standard_error": 6.317, "cells": 6}, "refractive_index": {"mean": 2.171, "standard_error": 0.022, "cells": 4}, "static_dielectric_constant": {"mean": 20.032, "standard_error": 1.227, "cells": 4}, "tauc_gap_ev": {"mean": 4.4, "standard_error": 0.105, "cells": 4}, "mean_coordination": {"mean": 6.187, "standard_error": 0.067, "cells": 6}, "mean_bond_length_angstrom": {"mean": 2.055, "standard_error": 0.003, "cells": 6}, "formation_energy_ev_per_atom": {"mean": -3.47, "standard_error": 0.009, "cells": 6}, "reuss_lower_bound_on_youngs_modulus_gpa": 130.277, "neighbours": {"Hf": {"O": {"number": 6.475, "median_distance_angstrom": 2.109}}, "Nb": {"O": {"number": 5.783, "median_distance_angstrom": 1.978}}, "O": {"Hf": {"number": 1.877, "median_distance_angstrom": 2.109}, "Nb": {"number": 0.327, "median_distance_angstrom": 1.978}, "Ta": {"number": 0.273, "median_distance_angstrom": 1.966}, "Ti": {"number": 0.457, "median_distance_angstrom": 1.945}}, "Ta": {"O": {"number": 5.842, "median_distance_angstrom": 1.966}}, "Ti": {"O": {"number": 5.636, "median_distance_angstrom": 1.945}}}, "spectrum": {"note": "Near and below the gap it includes the defect states that so fast a quench leaves.", "photon_energy_ev": [3.4, 3.9, 4.4, 4.9, 5.4, 5.9, 6.4, 6.9, 7.4], "epsilon_2": [0.0, 0.0, 0.042, 0.462, 1.609, 2.961, 3.677, 4.115, 4.621]}, "notes_on_the_results": {"remarks": ["HSE06's highest filled and lowest empty levels at Γ, which may be a defect's, lie 4.23, 4.22, 4.25, 4.54 eV apart in the cells. It puts the six levels on each side of the gap 1.19 eV further apart, on average, than r²SCAN does.", "Tauc's line is fitted to the cells' mean r²SCAN spectrum of independent electrons, raised by that much, where α is 30,000 to 200,000 cm⁻¹. α first reaches 10,000 cm⁻¹ at 4.60 eV and 100,000 cm⁻¹ at 5.20 eV.", "The cells' own indices are 2.147, 2.226, 2.182, 2.126, and those cells' mean density is 7.820 g/cm³."]}, "run_times": ["melt and quench on the learned potential PET-MAD-S 1.6 (with VASP's single points, to correct its pressure), 6 runs (99 to 103 atoms): 6,605 to 9,745 s each on 4 vCPUs (AMD EPYC).", "r²SCAN+rVV10 relaxation in VASP, 6 runs (99 to 103 atoms): 577 to 2,029 s each on 16 vCPUs (AMD EPYC).", "r²SCAN response to a field in VASP, 4 runs (99 to 103 atoms): 1,761 to 3,151 s each on 16 vCPUs (AMD EPYC, Intel Xeon).", "r²SCAN+rVV10 force constants in VASP, 4 runs (99 to 103 atoms): 647 to 3,408 s each on 16 vCPUs (AMD EPYC, Intel Xeon).", "r²SCAN+rVV10 elastic constants in VASP, 6 runs (99 to 103 atoms): 1,061 to 3,036 s each on 16 vCPUs (AMD EPYC).", "HSE06 levels in VASP, 4 runs (99 to 103 atoms): 232 to 411 s each on 16 vCPUs (AMD EPYC).", "r²SCAN optical spectrum in VASP, 4 runs (99 to 103 atoms): 620 to 3,071 s each on 16 vCPUs (AMD EPYC)."]}